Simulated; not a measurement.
{"formula": "BiFePaO5", "space_group": "C2/c", "property": "Bader charges", "method": {"name": "r²SCAN+U (U = 2.5 eV on Fe), with Bader's analysis of the density", "program": "our DFT code", "known_error": "In our tests on over 100 crystals, our DFT code's and VASP's mean charges of an element differed by 0.01 e in the median, and by about 0.3 e at most, in perchlorates, where our DFT code's match a calculation with all the electrons."}, "notes": ["A Bader charge is not an oxidation state: in a salt it's usually smaller, and in an alloy it also counts how the atoms share the space.", "Our own script averages the atoms' charges, and gives any maximum of the density on a bond between two like atoms of a non-metal or metalloid to those atoms.", "The values leave out spin–orbit coupling.", "The remaining notes are on the crystal's structure and ground state.", "Few compounds of Pa have been made, so a missing competing phase is likelier than usual.", "In our tests on oxides, the gap in r²SCAN with a U missed measured ones by 0.5 eV on average, and was about as often too wide as too narrow.", "With spin–orbit coupling a gap in r²SCAN+U is usually too narrow, so it needn't be nearer the real one than the gap without.", "r²SCAN+U can choose the wrong magnetic order, or give one to a crystal that really has none."], "structure": {"cell": {"a": 7.145, "b": 9.972, "c": 6.608, "beta": 93.53}, "sites": [["Bi", "4a", 0, 0, 0], ["Fe", "4e", 0, 0.2669, 0.25], ["Pa", "4e", 0, 0.6033, 0.25], ["O", "4e", 0, 0.8231, 0.25], ["O", "8f", 0.0887, 0.4003, 0.0693], ["O", "8f", 0.1869, 0.1149, 0.2708]], "relaxed_in": "r²SCAN+U (U = 2.5 eV on Fe)", "starting_structure": "a calculated one from the Alexandria database"}, "values": {"mean_charges_e": {"Bi": 1.93, "Fe": 1.39, "Pa": 2.98, "O": -1.26}, "mean_basin_volumes_Å3": {"Bi": 18.2, "Fe": 12.3, "Pa": 15.8, "O": 14.2}}, "ground_state": {"method": "r²SCAN+U", "program": "our DFT code", "energy_above_hull_meV_per_atom": 201, "magnetic_order": "antiferromagnetic"}, "run_times": {"this_property": ["Our DFT code, r²SCAN+U single point with Bader charges (16 atoms, 180 k-points, spin-polarised): 84 s on 16 vCPUs (Intel Xeon)."]}}